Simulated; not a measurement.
{"formula": "GdYO2Se", "space_group": "P3m1", "property": "magnetic ground state among collinear orders", "method": {"name": "r²SCAN", "program": "dft", "known_error": "On compounds whose moments are Gd's in our tests, it told rightly whether a magnet has a net moment or is an antiferromagnet in 74 of 88, and gave a net moment to 14 of the 68 antiferromagnets. Its competing phases and elements may have used any of our builds. Put on one zero, their energies agreed within 0.13 meV per atom in nine of ten, but about one magnetic run in fifty ended in another state."}, "notes": ["The moments are spins alone, and a site's is that within a sphere whose radius is about 0.4 of its atom's shortest bond.", "The gap in r²SCAN is typically 20 to 30% too narrow, by our tests.", "The nearest spins form triangles, whose three spins can't all be opposed. So a non-collinear order, which this search leaves out, may be lower."], "caution": "Some of these results are doubtful; see the notes after them.", "values": {"magnetic_order": "antiferromagnetic", "kind_of_order_is_decided_in_this_method": true, "net_moment_μB_per_formula_unit": 0.0, "site_moments_μB": {"Gd": [6.86, -6.86]}, "list_of_orders": [{"order": "the ground state's order (spins opposed in 2/3 of the Gd–Gd pairs at 3.86 Å, 2/3 at 6.69 Å and none at 6.84 Å)", "energy_meV_per_magnetic_atom": -2.5}, {"order": "spins opposed in 2/3 of the Gd–Gd pairs at 3.86 Å, 2/3 at 6.69 Å and all at 6.84 Å", "energy_meV_per_magnetic_atom": -2.5}, {"order": "spins opposed in 2/3 of the Gd–Gd pairs at 3.86 Å, 1/3 at 6.69 Å and none at 6.84 Å", "energy_meV_per_magnetic_atom": -2.5}, {"order": "spins opposed in 2/3 of the Gd–Gd pairs at 3.86 Å, 1/3 at 6.69 Å and all at 6.84 Å", "energy_meV_per_magnetic_atom": -2.5}, {"order": "parallel spins", "energy_meV_per_magnetic_atom": 0}]}, "structure": {"cell": {"a": 3.862, "c": 6.839}, "sites": [["Gd", "1a", 0, 0, 0], ["Y", "1b", "1/3", "2/3", 0.4189], ["O", "1a", 0, 0, 0.3373], ["O", "1b", "1/3", "2/3", 0.087], ["Se", "1c", "2/3", "1/3", 0.707]], "relaxed_in": "r²SCAN", "starting_structure": "a calculated one from the Open Quantum Materials Database"}, "ground_state": {"method": "r²SCAN", "program": "dft", "energy_above_hull_meV_per_atom": 2}, "notes_on_the_results": {"notes": ["By their coarse meshes of k-points, the list's energies can be several meV off.", "Spins are opposed in 2/3 of the Gd–Gd pairs at 3.86 Å. The spins form alternating (100) layers, 3.3 Å apart.", "This is the lowest state found from six collinear starts. The list's distances and energies, per Gd, are from rougher runs with fewer k-points, on the structure relaxed from parallel spins. With the full k-points, and relaxed only where that promised a gain, this state lies 2.5 meV per Gd below parallel spins. Relaxing this order promised next to no gain, so its structure is the one to which the parallel start relaxed. The list leaves out further states, from 0.0 up."]}}